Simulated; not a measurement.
{"formula": "Cs3Pb2CuCl9", "space_group": "C2/m", "property": "electric field gradients and quadrupole couplings", "method": {"name": "r²SCAN+U+rVV10 (U = 3 eV on Cu)", "program": "dft", "known_error": "In our tests on 74 crystals, none a known magnet or with a U, 83 quadrupole couplings lay typically 10% from the measured ones, but small ones can be far off, and in four salts with nearly degenerate d orbitals Fe's Mössbauer splittings were mostly 1.6 to 3 times too large."}, "notes": ["The gradients are for atoms at rest. Vzz is the tensor's principal value of largest size. A coupling is the size of eQVzz/h, for the isotope's tabulated quadrupole moment Q (Stone, IAEA, INDC(NDS)-0833, 2021). A site's number counts its element's sites in the structure's order.", "Spin–orbit coupling is left out, which can move the gradients at and beside Pb. In our tests it moved some heavy elements' by next to nothing, and Bi's in Bi₂Se₃ by over half.", "We haven't compared a gradient at Pb with measurement, so the known error doesn't cover it.", "The gradients are those of the magnetic state, whose order, uneven filling of the orbitals or slight distortion can give a site a gradient or an asymmetry that the structure's symmetry forbids. Where it makes a site's atoms differ, the largest is given. An NQR line leaves out the hyperfine field of that order, which would split it.", "The remaining notes are on the crystal's structure and ground state.", "In our tests on five chlorides and bromides, the gap in r²SCAN with a U was up to 1.5 eV too narrow.", "r²SCAN+U+rVV10 can choose the wrong magnetic order, or give one to a crystal that really has none.", "Where Cu is beyond divalent, the gap and the moments can be false: r²SCAN with a U gave both to LaCuO₃, whose films are paramagnetic metals (Wang et al., arXiv:2504.07369, 2025).", "With a U, an order of the d orbitals can distort a crystal far more than it really does."], "caution": "The crystal's structure or ground state is in some doubt; see the notes after the results.", "structure": {"cell": {"a": 13.395, "b": 7.482, "c": 9.301, "beta": 92.73}, "sites": [["Cs", "2a", 0, 0, 0], ["Cs", "4i", 0.3318, 0, 0.6659], ["Pb", "4i", 0.3368, 0, 0.1875], ["Cu", "2c", 0, 0, 0.5], ["Cl", "2b", 0, 0.5, 0], ["Cl", "4e", 0.25, 0.25, 0], ["Cl", "4i", 0.1677, 0, 0.3422], ["Cl", "8j", 0.0696, 0.2194, 0.6497]], "relaxed_in": "r²SCAN+U+rVV10 (U = 3 eV on Cu)", "starting_structure": "a calculated one from the Alexandria database"}, "values": {"sites": {"Cs1": {"Vzz_1e21_V_per_m2": -1.43, "asymmetry": 0.61, "isotope": "133Cs", "quadrupole_coupling_size_MHz": 0.118, "highest_NQR_line_MHz": 0.024}, "Cs2": {"Vzz_1e21_V_per_m2": 1.77, "asymmetry": 0.05, "isotope": "133Cs", "quadrupole_coupling_size_MHz": 0.147, "highest_NQR_line_MHz": 0.031}, "Pb": {"Vzz_1e21_V_per_m2": -9.92, "asymmetry": 0.31}, "Cu": {"Vzz_1e21_V_per_m2": -15.1, "asymmetry": 0.01, "Vzz_axis": "at 90° to its shortest bond (to Cl)", "isotope": "63Cu", "quadrupole_coupling_size_MHz": 80.1, "highest_NQR_line_MHz": 40.0}, "Cl1": {"Vzz_1e21_V_per_m2": 7.04, "asymmetry": 0.03, "isotope": "35Cl", "quadrupole_coupling_size_MHz": 13.9, "highest_NQR_line_MHz": 6.96}, "Cl2": {"Vzz_1e21_V_per_m2": 10.3, "asymmetry": 0.01, "isotope": "35Cl", "quadrupole_coupling_size_MHz": 20.4, "highest_NQR_line_MHz": 10.2}, "Cl3": {"Vzz_1e21_V_per_m2": 7.58, "asymmetry": 0.02, "isotope": "35Cl", "quadrupole_coupling_size_MHz": 15.0, "highest_NQR_line_MHz": 7.49}, "Cl4": {"Vzz_1e21_V_per_m2": 14.7, "asymmetry": 0.08, "isotope": "35Cl", "quadrupole_coupling_size_MHz": 29.0, "highest_NQR_line_MHz": 14.5}}}, "ground_state": {"method": "r²SCAN+U+rVV10", "program": "dft", "energy_above_hull_meV_per_atom": 20, "magnetic_order": "antiferromagnetic"}, "notes_on_the_results": {"notes": ["By Löwdin's projections, Cu's d orbitals hold 9.45 electrons, and dxy + dx²−y² − (dxz + dyz)/2 − dz² is −0.50, with z along the axis of Vzz. These counts move charge from anions to cations, so they compare only between sites with like neighbours, and to about 0.03 electron. A positive imbalance makes Vzz more positive, but uneven p orbitals, which aren't counted, often outweigh it.", "The remaining notes are on the crystal's structure and ground state.", "The crystal's relaxation began in space group P-3m1 with 15 atoms in the primitive cell, and didn't keep that symmetry.", "The pattern of the opposed spins is in doubt, since the order that was lowest in rougher runs seems to lack a change of structure by which the ground state gained.", "Against the structure on which the magnetic orders were first compared, the lowest one's relaxation strains the crystal by up to 4.1% and shifts atoms by up to 0.20 Å.", "The electrons with a U may settle in several states, and this is the lowest that a search found in this cell.", "The ground state's band edges weren't searched for again with spin–orbit coupling, so its gap with that may be too wide."]}, "run_times": {"this_property": ["r²SCAN+U+rVV10 single point with electric field gradients (30 atoms, 144 k-points, spin-polarised): 2.9 min on 16 vCPUs (Intel Xeon).", "r²SCAN+U+rVV10 single point (30 atoms, 144 k-points, spin-polarised): 7.9 min on 16 vCPUs (Intel Xeon).", "Together these used 2.9 vCPU-hours."]}}